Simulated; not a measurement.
{"formula": "MgIrBr6", "space_group": "C2/m", "property": "relaxed structure and formation energy", "method": {"name": "r²SCAN+rVV10", "program": "Our DFT code, and our DFT code for spin–orbit coupling, in r²SCAN's locally collinear form", "known_error": "On crystals of molecules or chains in our tests, it missed measured formation enthalpies by 0.07 eV per atom and volumes by 3% on average. Its competing phases and elements may have used any of our builds. Put on one zero, their energies agreed within 0.13 meV per atom in nine of ten, but about one magnetic run in fifty ended in another state."}, "notes": ["The values with spin–orbit coupling rest on a further run, with no atom moved and the spins started along c. All the others leave it out. In our tests on six compounds, our DFT code and VASP differed by 0.01 eV per atom on average in the coupling's effect on the formation energy.", "The hull is built from a list of measured and predicted phases of these elements, in the same method. Most of those were relaxed by a learned potential and then loosely by DFT, which in a few left the potential's cell as it was.", "In our tests the cohesive energies of 22 transition metals missed by 0.4 eV per atom on average, and a compound carries its elements' errors in proportion.", "A label such as Br1 counts that element's sites, in the structure's order.", "The formation energy is relative to hcp Mg, fcc Ir and solid Br₂.", "Our list of phases has no other structure of this formula, so none was compared.", "Its gap is called direct or indirect in the zone of the magnetic cell, which is twice as large as the crystal's primitive cell and folds its bands.", "Its two gaps alone don't show whether spin–orbit coupling has inverted the bands.", "Without a U, the gap in r²SCAN+rVV10 of a compound with moments on an open d shell can be several times too narrow.", "The magnetic orders were compared without spin–orbit coupling, which is strong on Ir, and can change which is lowest.", "r²SCAN+rVV10 can choose the wrong magnetic order, or give one to a crystal that really has none."], "caution": "Some of these results are doubtful; see the notes after them.", "values": {"formation_energy_eV_per_atom": -0.765, "energy_above_hull_meV_per_atom": 70, "cohesive_energy_eV_per_atom": 3.05, "band_gap_eV": 0.09, "gap_is_direct": false, "least_direct_gap_eV": 0.14, "density_g_per_cm3": 5.1, "volume_Å3_per_atom": 28.34, "magnetic_order": "antiferromagnetic", "kind_of_order_is_decided_in_this_method": false, "net_moment_μB_per_formula_unit": 0.0, "formation_energy_with_spin_orbit_eV_per_atom": -0.783, "band_gap_with_spin_orbit_eV": 0.37, "dimensions_of_bonding": 1, "is_polar": false, "nearest_neighbours_Å": {"Ir–Br": 2.46, "Mg–Br": 2.63}, "neighbours": {"Mg": "6 Br (4 at 2.63 and 2 at 2.67 Å) [MgBr₆ octahedron, angles 82 to 98°]", "Ir": "6 Br (2 at 2.46 and 4 at 2.50 Å) [IrBr₆ octahedron]", "Br1": "1 Ir at 2.46 Å and 1 Mg at 2.67 Å", "Br2": "1 Ir at 2.50 Å and 1 Mg at 2.63 Å"}, "shortest_distances_of_other_pairs_Å": {"Mg–Ir": 3.19}, "lowest_mixture_of_other_formulas": [{"formula": "IrBr3", "space_group": "Fddd", "share_of_atoms": 0.5, "formation_energy_eV_per_atom": -0.388, "structure_is_by_analogy": true}, {"formula": "MgBr2", "space_group": "P-3m1", "share_of_atoms": 0.375, "formation_energy_eV_per_atom": -1.71, "structure_is_from": "the Materials Project"}, {"formula": "Br2", "share_of_atoms": 0.125}], "energy_above_that_mixture_meV_per_atom": 70}, "structure": {"cell": {"a": 6.459, "b": 11.008, "c": 6.378, "beta": 90.02}, "sites": [["Mg", "2a", 0, 0, 0], ["Ir", "2c", 0, 0, 0.5], ["Br", "4i", 0.3107, 0, 0.2756], ["Br", "8j", 0.1565, 0.1575, 0.7331]], "relaxed_in": "r²SCAN+rVV10", "before_relaxation": {"source": "a calculated one from the Alexandria database", "space_group": "C2/m", "cell": {"a": 8.192, "b": 11.53, "c": 6.508, "beta": 103.4}, "sites": [["Mg", "2a", 0, 0, 0], ["Ir", "2c", 0, 0, 0.5], ["Br", "4i", 0.2529, 0, 0.3462], ["Br", "8j", 0.1259, 0.1514, 0.7662]]}}, "notes_on_the_results": {"notes": ["DFT reaches this structure both by itself and after a learned potential has taken the relaxation's first steps. No distortion of lower symmetry was looked for, except any that an order of spins or orbitals brings, so the crystal may be unstable against one.", "The crystal's relaxation moved far from the starting structure.", "Through its 6 Br, Mg shares faces with 2 Ir. Through its 6 Br, Ir shares faces with 2 Mg.", "The strongest bonds, judged by their lengths, form chains, and the shortest contact between those is Br–Br at 3.76 Å.", "The magnetic order is undecided, since the lowest states are too close to rank with confidence.", "Spin–orbit coupling takes its largest spin moment from 0.49 to 0.11 μB.", "The two runs' gaps are 0.37 eV with the coupling and 0.11 eV without it. The gap with the coupling is given as it stands, so its difference from the ground state's own gap includes the change of PAW data. With the coupling, single spins ended up to 84° from their starting order and axis, so its changes include that.", "With spin–orbit coupling, Ir's spin density can point many ways within each atom, and r²SCAN has no unique form for that. The run with it takes the locally collinear form, which follows the spin's direction at each point. The gap and Ir's spin can depend strongly on that choice, and on the code. The projected form, which is our DFT code's default and takes only the spin along one axis, tends to give narrower gaps, and the multicollinear form wider ones. None is known to be the most accurate. We haven't tested this form's energies or densities of states against another code."]}, "run_times": {"relaxation_and_ground_state": ["The learned potential PET-MAD, first guess at the structure, which DFT may not use (8 atoms): 18 s on 4 vCPUs (AMD EPYC).", "Our DFT code, r²SCAN+rVV10 single point, 8 runs (8 atoms): from 11 s (96 k-points, light settings) to 20 s (96 k-points, spin-polarised, light settings) on 4 vCPUs (Intel Xeon), summing to 2.3 min.", "Our DFT code, r²SCAN+rVV10 single point, 10 runs (spin-polarised, light settings): from 6 s (8 atoms, 80 k-points) to 22 s (16 atoms, 48 k-points) on 16 vCPUs (Intel Xeon), summing to 2.0 min.", "Our DFT code, r²SCAN+rVV10 relaxation, 8 runs: from 8 s (8 atoms, 72 k-points, spin-polarised, 2 steps) to 64 s (8 atoms, 384 k-points, spin-polarised, 7 steps) on 16 vCPUs, summing to 4.3 min.", "Our DFT code, r²SCAN+rVV10 single point with band energies, 2 runs (16 atoms, 192 k-points, spin-polarised): 32 s (bands at 30 k-points) and 91 s (bands at 153 k-points) on 16 vCPUs (Intel Xeon).", "Our DFT code, r²SCAN+rVV10 single point with band energies (16 atoms, 60 k-points, bands at 14 k-points, spin-polarised): 15 s on 16 vCPUs (Intel Xeon).", "Our DFT code, r²SCAN+rVV10+SOC single point with band energies (16 atoms, 60 k-points, bands at 14 k-points, with a search for the band edges over many further k-points): 6.1 min on 16 vCPUs (Intel Xeon).", "Together these used 4.1 vCPU-hours."]}}